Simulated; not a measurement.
{"formula": "GeO2", "space_group": "R32", "property": "electric field gradients and quadrupole couplings", "method": {"name": "r²SCAN", "program": "dft", "known_error": "In our tests on 74 crystals, 83 quadrupole couplings of various elements lay typically 10% from the measured ones, and within 25% four times in five, though small ones can be far off."}, "notes": ["The gradients are for atoms at rest. Vzz is the tensor's principal value of largest size. A coupling is the size of eQVzz/h, for the isotope's tabulated quadrupole moment Q (Stone, IAEA, INDC(NDS)-0833, 2021). A site's number counts its element's sites in the structure's order.", "The remaining notes are on the crystal's structure and ground state.", "The gap in r²SCAN is typically 20 to 30% too narrow, by our tests."], "values": {"sites": {"Ge": {"Vzz_1e21_V_per_m2": 2.77, "asymmetry": 0.15, "isotope": "73Ge", "quadrupole_coupling_size_MHz": 13.1, "highest_NQR_line_MHz": 2.18}, "O1": {"Vzz_1e21_V_per_m2": 12.3, "asymmetry": 0.55, "Vzz_axis": "at right angles to c", "isotope": "17O", "quadrupole_coupling_size_MHz": 7.64, "highest_NQR_line_MHz": 2.18}, "O2": {"Vzz_1e21_V_per_m2": 13.5, "asymmetry": 0.42, "Vzz_axis": "at 20° to its shortest bond (to Ge)", "isotope": "17O", "quadrupole_coupling_size_MHz": 8.34, "highest_NQR_line_MHz": 2.42}}}, "structure": {"cell": {"a": 8.405, "c": 8.317}, "sites": [["Ge", "9d", 0.2163, 0, 0], ["O", "9d", 0.8017, 0, 0], ["O", "9e", 0.3212, 0, 0.5]], "relaxed_in": "r²SCAN", "starting_structure": "a calculated one from the Alexandria database"}, "ground_state": {"method": "r²SCAN", "program": "dft", "energy_above_hull_meV_per_atom": 118, "magnetic_order": "none"}, "notes_on_the_results": {"notes": ["By Löwdin's projections, O1's p orbital along the axis of Vzz holds 1.49 electrons, and the two across it 1.79 each on average; O2's p orbital along the axis of Vzz holds 1.48 electrons, and the two across it 1.81 each on average. These counts move charge from anions to cations, so they compare only between sites with like neighbours, and to about 0.03 electron. In our tests such counts followed large changes of a gradient, but not always those of about 10%.", "The remaining notes are on the crystal's structure and ground state.", "The crystal lies 118 meV per atom above another structure of this formula, one from the Materials Project in space group P4_2/mnm."]}, "run_times": {"this_property": ["r²SCAN single point with electric field gradients (9 atoms, 250 k-points): 10 s on 4 vCPUs (AMD EPYC).", "r²SCAN single point (9 atoms, 250 k-points): 13 s on 4 vCPUs (AMD EPYC).", "Together these used 92 vCPU-seconds."]}}